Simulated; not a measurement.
{"material": "amorphous Zr₀.₉Zn₀.₁O₁.₉ on GaN", "family": "amorphous insulators on GaN and silicon carbide", "design": {"channel": "GaN", "host": "Zr", "guest": "Zn", "share": 0.1, "nitrogen": 0}, "what": "one cell of amorphous Zr₀.₉Zn₀.₁O₁.₉", "formula": "Zn4Zr32O68", "method": "Quenched from the melt with the learned potential PET-MAD, which also gave the vibrations, and relaxed with its cell in r²SCAN (our DFT code). The gap with vibrations is from one snapshot, so its difference from the gap at rest is noisy. A gap is at Γ. It passes over one filled level for every 20 anions, and up to as many empty ones that are spread over fewer than ten atoms. The optical permittivity is from r²SCAN in VASP.", "check_against_measurements": {"summary": "Barriers for holes were compared with 18 photoemission values from three groups, mostly of simple oxides on GaN. A change of insulator within one group's values was 0.63 eV off, against 1.03 eV for predicting no change, but among the metal oxides alone it was hardly better than predicting no change. Barriers for electrons failed the same check (1.6 eV off, no better than no change), and oxynitrides, the interface's own dipole and the other properties are unchecked.", "properties": {"barrier for holes": {"bar": "missed, with an error in a change of 0.63 eV, where 0.5 was allowed and predicting no change gives 1.03", "least_change_taken_as_resolved": "0.65 eV"}}, "failed": {"barrier for electrons": "an error in a change of 1.63 eV, against a bar of 0.50 and 1.60 for predicting no change"}}, "known_limit": "Against 12 measured cases on GaN and SiC, ten of this method's conduction edges were within about 0.8 eV, as often high as low. MgO's was about 3 eV too low, and that of an oxide of Al and Ti 1.5 eV too high. So a change in the barrier for electrons between insulators was no better than predicting none.", "caveats": ["By our own rule, a cell is partly crystallised if its cations' strongest Bragg peak is over half a perfect crystal's. Glassy ones have 0.15 to 0.4 of it, and some lie between.", "The hybrid's gaps of these glasses can miss those of real films by about 2 eV either way. Silica's is 9.9 eV against a measured 8.9 (Afanas'ev and Stesmans, 2000), and MgO's barriers on GaN are 2.3 eV for holes and 0.1 for electrons, against a measured 1.2 and 2.8 (Supardan and colleagues, 2019)."], "quench_ps": 13.8, "partly_crystallised": false, "density_g_cm3": 5.361, "optical_permittivity_zz": 4.581, "gap_ev": {"r2scan": 4.066, "hse06": 5.15, "dielectric_dependent_pbe0": 5.614, "dielectric_dependent_pbe0_with_vibrations": 5.456}, "cations": {"Zn": {"anions_around": 4.25, "median_bond_angstrom": 1.986}, "Zr": {"anions_around": 6.594, "median_bond_angstrom": 2.136}}, "largest_force_left_ev_angstrom": 0.025, "structure_from_learned_potential": {"lattice_angstrom": [[11.013, 0.0, 0.0], [0.0, 11.013, 0.0], [0.0, 0.0, 11.013]], "sites_fractional": [["O", 0.8187, 0.4087, 0.7647], ["O", 0.835, 0.0968, 0.4088], ["Zr", 0.9397, 0.7765, 0.1913], ["O", 0.3649, 0.8261, 0.9468], ["Zn", 0.1916, 0.632, 0.7088], ["Zr", 0.639, 0.1575, 0.0408], ["O", 0.121, 0.4877, 0.325], ["O", 0.8372, 0.6722, 0.8459], ["Zr", 0.7427, 0.8359, 0.995], ["O", 0.479, 0.8434, 0.6937], ["O", 0.471, 0.4676, 0.4085], ["O", 0.9022, 0.4455, 0.4983], ["Zr", 0.4321, 0.4086, 0.02], ["O", 0.6505, 0.2741, 0.4752], ["O", 0.3644, 0.6031, 0.6877], ["Zr", 0.3268, 0.2798, 0.7614], ["Zr", 0.8862, 0.3177, 0.9387], ["O", 0.7666, 0.462, 0.0073], ["Zr", 0.141, 0.495, 0.97], ["O", 0.5183, 0.689, 0.5039], ["Zr", 0.6298, 0.9353, 0.7558], ["O", 0.6293, 0.0035, 0.9397], ["Zn", 0.9438, 0.0314, 0.8331], ["Zr", 0.7526, 0.5341, 0.1852], ["O", 0.4853, 0.3354, 0.6581], ["Zr", 0.0003, 0.6001, 0.4417], ["O", 0.9605, 0.2643, 0.3027], ["O", 0.2764, 0.1411, 0.8449], ["O", 0.4982, 0.8239, 0.3162], ["O", 0.9684, 0.9611, 0.6707], ["O", 0.9751, 0.841, 0.0255], ["Zr", 0.8965, 0.0999, 0.2173], ["O", 0.4854, 0.2772, 0.905], ["Zr", 0.9071, 0.7767, 0.7121], ["O", 0.5098, 0.2726, 0.1353], ["O", 0.9894, 0.9318, 0.3016], ["Zr", 0.4887, 0.6335, 0.3083], ["Zr", 0.4861, 0.5122, 0.5915], ["O", 0.0804, 0.6368, 0.0778], ["O", 0.9774, 0.2389, 0.5678], ["O", 0.8256, 0.196, 0.0744], ["Zr", 0.1618, 0.1894, 0.5182], ["Zr", 0.7075, 0.7176, 0.4956], ["O", 0.5969, 0.1028, 0.692], ["Zr", 0.3412, 0.1271, 0.2296], ["O", 0.239, 0.6413, 0.8917], ["O", 0.0802, 0.7568, 0.7705], ["Zr", 0.9071, 0.9531, 0.4887], ["O", 0.2576, 0.2436, 0.1089], ["O", 0.0289, 0.4357, 0.8419], ["O", 0.49, 0.0264, 0.1746], ["O", 0.0783, 0.7207, 0.3118], ["Zr", 0.5699, 0.3366, 0.304], ["Zr", 0.4183, 0.8499, 0.4957], ["O", 0.85, 0.651, 0.5779], ["O", 0.2495, 0.8663, 0.568], ["O", 0.8139, 0.9115, 0.8348], ["O", 0.2121, 0.228, 0.3505], ["O", 0.1762, 0.3239, 0.6572], ["Zr", 0.8372, 0.287, 0.4364], ["O", 0.6698, 0.6292, 0.3349], ["O", 0.5394, 0.9881, 0.4737], ["O", 0.003, 0.1812, 0.8857], ["Zr", 0.1495, 0.796, 0.9688], ["Zr", 0.5101, 0.1579, 0.5322], ["O", 0.3027, 0.711, 0.3812], ["O", 0.6865, 0.1214, 0.2281], ["O", 0.2128, 0.8079, 0.147], ["O", 0.3025, 0.9727, 0.3399], ["O", 0.5586, 0.493, 0.1821], ["Zr", 0.4413, 0.7046, 0.8371], ["O", 0.0892, 0.028, 0.4832], ["Zr", 0.6407, 0.9423, 0.2625], ["Zn", 0.6096, 0.2635, 0.7717], ["O", 0.4527, 0.2049, 0.3615], ["Zr", 0.7155, 0.5444, 0.8423], ["O", 0.2827, 0.0122, 0.0854], ["Zr", 0.166, 0.1139, 0.9875], ["O", 0.6324, 0.5674, 0.6717], ["O", 0.3928, 0.6667, 0.1569], ["O", 0.0885, 0.548, 0.6007], ["Zr", 0.1589, 0.8717, 0.3926], ["O", 0.2596, 0.4687, 0.1226], ["O", 0.2871, 0.4032, 0.8942], ["Zr", 0.3989, 0.8631, 0.1262], ["O", 0.6167, 0.7616, 0.8681], ["O", 0.3312, 0.1543, 0.5906], ["O", 0.0565, 0.1307, 0.1396], ["O", 0.7498, 0.3773, 0.287], ["O", 0.1276, 0.9596, 0.8776], ["O", 0.7238, 0.234, 0.8909], ["O", 0.5185, 0.5416, 0.9121], ["Zn", 0.1472, 0.9177, 0.6996], ["O", 0.7706, 0.8487, 0.3828], ["O", 0.8919, 0.6044, 0.2876], ["Zr", 0.2157, 0.628, 0.2209], ["O", 0.0093, 0.7903, 0.5118], ["O", 0.7941, 0.6941, 0.0997], ["O", 0.0205, 0.3808, 0.0691], ["Zr", 0.1162, 0.3279, 0.2184], ["O", 0.5942, 0.8324, 0.1126], ["O", 0.7469, 0.8657, 0.6164], ["Zr", 0.9956, 0.4001, 0.6624], ["O", 0.8033, 0.9326, 0.154]]}, "structure_after_r2scan": {"lattice_angstrom": [[10.979, 0.221, 0.131], [0.221, 11.168, -0.24], [0.131, -0.24, 10.795]], "sites_fractional": [["O", 0.8082, 0.3944, 0.7595], ["O", 0.8256, 0.0958, 0.4041], ["Zr", 0.9344, 0.7659, 0.202], ["O", 0.3598, 0.811, 0.9561], ["Zn", 0.1894, 0.6321, 0.7124], ["Zr", 0.6413, 0.1725, 0.0241], ["O", 0.1322, 0.4933, 0.3385], ["O", 0.8298, 0.6762, 0.8474], ["Zr", 0.7462, 0.827, 0.9954], ["O", 0.4755, 0.86, 0.6896], ["O", 0.4774, 0.468, 0.4041], ["O", 0.9083, 0.4423, 0.4973], ["Zr", 0.4485, 0.4319, 0.0265], ["O", 0.6514, 0.2755, 0.4778], ["O", 0.3644, 0.6109, 0.6871], ["Zr", 0.3239, 0.2781, 0.7542], ["Zr", 0.8956, 0.3167, 0.939], ["O", 0.7707, 0.4604, 0.001], ["Zr", 0.1448, 0.488, 0.9751], ["O", 0.5189, 0.6919, 0.5062], ["Zr", 0.624, 0.9475, 0.7588], ["O", 0.6108, 0.019, 0.9391], ["Zn", 0.9013, 0.0691, 0.8174], ["Zr", 0.7645, 0.5256, 0.1871], ["O", 0.4781, 0.3375, 0.6583], ["Zr", 0.9988, 0.603, 0.4525], ["O", 0.966, 0.2499, 0.2966], ["O", 0.3044, 0.1503, 0.8591], ["O", 0.5042, 0.8178, 0.3142], ["O", 0.9598, 0.9714, 0.6742], ["O", 0.967, 0.8211, 0.0282], ["Zr", 0.8889, 0.0968, 0.2041], ["O", 0.5577, 0.3113, 0.9194], ["Zr", 0.9017, 0.7856, 0.7129], ["O", 0.4789, 0.269, 0.1336], ["O", 0.9863, 0.9246, 0.3023], ["Zr", 0.4919, 0.629, 0.3076], ["Zr", 0.4866, 0.5083, 0.5894], ["O", 0.0833, 0.6295, 0.0925], ["O", 0.9753, 0.2371, 0.5686], ["O", 0.8217, 0.215, 0.0771], ["Zr", 0.1601, 0.1768, 0.5211], ["Zr", 0.7051, 0.7246, 0.4909], ["O", 0.6015, 0.1134, 0.6904], ["Zr", 0.3392, 0.1369, 0.2265], ["O", 0.218, 0.6333, 0.8942], ["O", 0.072, 0.7613, 0.7704], ["Zr", 0.8999, 0.9545, 0.486], ["O", 0.223, 0.2333, 0.1172], ["O", 0.0222, 0.4379, 0.8481], ["O", 0.4844, 0.022, 0.1888], ["O", 0.0771, 0.7163, 0.3236], ["Zr", 0.5758, 0.321, 0.2944], ["Zr", 0.4166, 0.8569, 0.4948], ["O", 0.84, 0.6515, 0.5806], ["O", 0.2436, 0.8693, 0.5622], ["O", 0.8071, 0.9155, 0.8395], ["O", 0.2075, 0.2295, 0.3573], ["O", 0.1711, 0.3171, 0.6602], ["Zr", 0.8378, 0.2861, 0.4366], ["O", 0.6727, 0.6247, 0.332], ["O", 0.5446, 0.9904, 0.4631], ["O", 0.0221, 0.1852, 0.8745], ["Zr", 0.1438, 0.7924, 0.9742], ["Zr", 0.5138, 0.1608, 0.5311], ["O", 0.3101, 0.7113, 0.3796], ["O", 0.6697, 0.142, 0.223], ["O", 0.209, 0.8088, 0.1628], ["O", 0.3051, 0.9703, 0.3397], ["O", 0.5698, 0.4794, 0.1761], ["Zr", 0.4503, 0.7157, 0.8288], ["O", 0.0819, 0.0245, 0.4806], ["Zr", 0.634, 0.9504, 0.2634], ["Zn", 0.6524, 0.2735, 0.7587], ["O", 0.4489, 0.2126, 0.3667], ["Zr", 0.7145, 0.5468, 0.8427], ["O", 0.2879, 0.012, 0.0904], ["Zr", 0.1673, 0.1033, 0.9783], ["O", 0.6283, 0.5617, 0.6752], ["O", 0.3968, 0.6508, 0.1514], ["O", 0.0851, 0.5456, 0.6086], ["Zr", 0.1597, 0.8738, 0.3817], ["O", 0.2639, 0.461, 0.1271], ["O", 0.3084, 0.4068, 0.8947], ["Zr", 0.3954, 0.8639, 0.1391], ["O", 0.6164, 0.7771, 0.8578], ["O", 0.3328, 0.1471, 0.5914], ["O", 0.0316, 0.0711, 0.1017], ["O", 0.7543, 0.3764, 0.2925], ["O", 0.1532, 0.9461, 0.8783], ["O", 0.7689, 0.1901, 0.8633], ["O", 0.5274, 0.5619, 0.915], ["Zn", 0.1362, 0.9153, 0.6997], ["O", 0.7771, 0.8396, 0.3694], ["O", 0.8991, 0.5956, 0.2902], ["Zr", 0.22, 0.6247, 0.2266], ["O", 0.9958, 0.7908, 0.5231], ["O", 0.7896, 0.6889, 0.108], ["O", 0.0164, 0.3844, 0.0797], ["Zr", 0.1118, 0.3407, 0.233], ["O", 0.5921, 0.8366, 0.1064], ["O", 0.7453, 0.8751, 0.6107], ["Zr", 0.9937, 0.3998, 0.6627], ["O", 0.7933, 0.9408, 0.1495]]}, "run_times": ["r²SCAN and HSE06 on the channel's crystal in our DFT code (4 atoms): 11 s on 16 vCPUs (Intel Xeon).", "melt, quench and vibrations of the glass with PET-MAD, 6 runs (104 atoms): 1,054 to 2,416 s each on 4 vCPUs (AMD EPYC, Intel Xeon).", "r²SCAN relaxation of the glass in our DFT code, 6 runs (104 atoms): 164 to 324 s each on 16 vCPUs (AMD EPYC, Intel Xeon).", "levels of the glass in our DFT code, once with HSE06 and twice with dielectric-dependent PBE0, 6 runs (104 atoms): 260 to 695 s each on 16 vCPUs (AMD EPYC, Intel Xeon).", "melt and quench of the insulator on the channel with PET-MAD, 10 runs (284 atoms): 1,395 to 2,410 s each on 16 vCPUs (AMD EPYC).", "r²SCAN relaxation of the stack in our DFT code, 10 runs (374 atoms): 320 to 895 s each on 16 vCPUs (AMD EPYC, Intel Xeon)."]}